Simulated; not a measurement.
{"formula": "Rh2MnIn", "space_group": "P4/mmm", "property": "plasma frequency and Fermi velocity", "method": {"name": "r²SCAN", "program": "Our DFT code and BoltzTraP2 26.3.1", "known_error": "In our tests on 28 metals, its plasma frequencies missed the measured ones by 13% in the median and were mostly too high, most of all in the magnets Fe and FeSn, at 1.7 and 2.6 times the measured."}, "notes": ["BoltzTraP2 interpolated the bands from 315 irreducible k-points. The sums over the Fermi surface are at 300 K, without spin–orbit coupling. The plasma frequency is Drude's, unscreened. All electrons are taken to have one mean free path λ, which isn't calculated. Correlations that make electrons heavier are left out.", "These are the figures of the magnetic order that is given, and can change much with that order.", "The remaining notes are on the crystal's structure and ground state.", "r²SCAN can give a metal moments that are too large, or that the real one lacks, and can choose the wrong order."], "structure": {"cell": {"a": 4.402, "c": 3.163}, "sites": [["Rh", "2e", 0, 0.5, 0.5], ["Mn", "1a", 0, 0, 0], ["In", "1c", 0.5, 0.5, 0]], "relaxed_in": "r²SCAN", "starting_structure": "a calculated one from the Open Quantum Materials Database"}, "values": {"plasma_frequency_eV": 4.53, "rms_fermi_velocity_1e5_m_per_s": 5.6, "resistivity_times_mean_free_path_1e-16_ohm_m2": 14.9, "lowest_plasma_frequency_eV": 4.42, "highest_plasma_frequency_eV": 4.75, "resistivity_times_mean_free_path_along_best_axis_1e-16_ohm_m2": 13.2, "resistivity_times_mean_free_path_along_worst_axis_1e-16_ohm_m2": 15.9, "spin_polarisation_of_current_percent": -9}, "ground_state": {"method": "r²SCAN", "program": "our DFT code", "energy_above_hull_meV_per_atom": 24, "magnetic_order": "ferromagnetic"}, "repeats": [{"of": "a sum over the Fermi surface", "report": ["Fermi surface at 300 K, on the structure that our DFT code relaxed, by BoltzTraP2 on VASP's bands in r²SCAN without spin–orbit coupling.", "The plasma frequency is 4.42 eV in the ab plane and 4.75 along c, with a root mean square of 4.53. The root-mean-square velocity is 5.61 × 10⁵ m/s.", "With one mean free path for all electrons, the resistivity times that path is 15.9 × 10⁻¹⁶ Ω m² in the ab plane and 13.3 along c, with a harmonic mean of 14.9.", "The mean plasma frequency is 3.05 eV for the majority spin and 3.36 eV for the minority spin, which add in squares. In this sum the two have 0.22 and 0.16 states per eV and atom, with root-mean-square velocities of 4.94 and 6.42 × 10⁵ m/s. With one relaxation time, the current's spin polarisation is 10%, in favour of the minority spin.", "Each run chooses its own uniform k-mesh, which here has 3,328 points, so part of any difference from another run may be the mesh's."], "run_times": {"this_calculation": ["BoltzTraP2, band interpolation and Boltzmann transport, 2 runs (4 atoms, 10 bands): 13 s (315 irreducible k-points) and 14 s (125 irreducible k-points) on 4 vCPUs (Intel Xeon)."]}}], "notes_on_the_results": {"notes": ["The plasma frequency is 4.42 eV in the ab plane and 4.75 along c, with a root mean square of 4.53.", "The resistivity times λ is 15.9 × 10⁻¹⁶ Ω m² in the ab plane and 13.2 along c, with a harmonic mean of 14.9.", "The mean plasma frequency is 3.05 eV for the majority spin and 3.35 eV for the minority spin, which add in squares. In these sums the two spins have 0.22 and 0.16 states per eV and atom, with root-mean-square velocities of 4.93 and 6.41 × 10⁵ m/s. With one relaxation time, the current's spin polarisation is 9%, in favour of the minority spin.", "The remaining notes are on the crystal's structure and ground state.", "The crystal lies 24 meV per atom above another structure of this formula, one from the Materials Project in space group Fm-3m."]}, "run_times": {"this_property": ["Our DFT code, r²SCAN single point with band energies, 3 runs (4 atoms, 3,456 k-points, spin-polarised): from 13 s (bands at 125 k-points) to 25 s (bands at 320 k-points) on 16 vCPUs (Intel Xeon), summing to 56 s.", "BoltzTraP2, band interpolation and Boltzmann transport, 2 runs (4 atoms, 10 bands): 15 s (315 irreducible k-points) and 16 s (125 irreducible k-points) on 4 vCPUs (Intel Xeon).", "Together these used 17 vCPU-minutes."]}}